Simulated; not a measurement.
{"series": "Ions by the loss of Cl from MoClₙ(NCMe), in the gas", "what_changes": "the number of Cl ligands, n", "about": "These values are gathered from the members' own records, and the series may have further members that aren't given here. A pair of members is compared in the methods that have both. The methods disagree on it if two put it in opposite orders, each by more than any stated margin, and it's otherwise too close to tell if one is within that margin. Signs are counted likewise. A percentage is null where the mean size is within the margin. Agreement between methods doesn't show that they're right.", "quantities": [{"quantity": "the threshold at 0 K of dissociative attachment, with the electron on what is lost, in eV", "methods_and_checks": ["A threshold is the least energy that an electron has to bring for the parts at rest, with no barrier or resonance calculated, and a negative one means that the step gives out energy. Single points in PySCF, in a triple-zeta basis with diffuse functions (quadruple zeta for CCSD(T)), on ωB97X-D3(BJ) structures, with a shared spin–orbit shift and, unless the value is vertical, zero-point energy. A member may never have been made. Each ion has the lowest form that any start reached. Other isomers weren't searched for, and may lie lower. Thresholds of attachment aren't checked against measurements."], "members": [{"member": "e⁻ + MoCl(NCMe) → Mo(NCMe) + Cl⁻", "note": "Mo(NCMe) has 1 further Mo–C contact at a bonding distance (2.03 Å). The quartet of MoCl(NCMe) lies too close to its sextet to be sure of its spin.", "ωB97M-V": 1.0, "PBE0-D3(BJ)": 0.98, "r²SCAN-D4": 0.94, "B2GP-PLYP-D3(BJ)": 1.06, "CCSD(T)": 1.01}, {"member": "e⁻ + MoCl2(NCMe) → MoCl(NCMe) + Cl⁻", "note": "MoCl2(NCMe) has 1 further Mo–C contact at a bonding distance (1.98 Å). The quartet of MoCl(NCMe) lies too close to its sextet to be sure of its spin.", "ωB97M-V": 0.61, "PBE0-D3(BJ)": 0.69, "r²SCAN-D4": 0.78, "B2GP-PLYP-D3(BJ)": 0.85, "CCSD(T)": 0.7}, {"member": "e⁻ + MoCl3(NCMe) → MoCl2(NCMe) + Cl⁻", "note": "MoCl3(NCMe) has 1 further Mo–C contact at a bonding distance (1.99 Å). MoCl2(NCMe) has 1 further Mo–C contact at a bonding distance (1.98 Å). The methods disagree on the spin of MoCl3(NCMe): the quartet is lower in ωB97M-V, by up to 0.03 eV. The relaxed MoCl3(NCMe) is taken as the doublet in every method.", "ωB97M-V": -0.51, "PBE0-D3(BJ)": -0.38, "r²SCAN-D4": -0.26, "B2GP-PLYP-D3(BJ)": -0.29, "CCSD(T)": -0.41}, {"member": "e⁻ + MoCl4(NCMe) → MoCl3(NCMe) + Cl⁻", "note": "MoCl3(NCMe) has 1 further Mo–C contact at a bonding distance (1.99 Å). The methods disagree on the spin of MoCl3(NCMe): the quartet is lower in ωB97M-V, by up to 0.03 eV. The relaxed MoCl3(NCMe) is taken as the doublet in every method.", "ωB97M-V": -0.19, "PBE0-D3(BJ)": -0.26, "r²SCAN-D4": -0.3, "B2GP-PLYP-D3(BJ)": -0.24}], "agreement": {"margin": 0.05, "all methods": {"on_each_member's_sign": {"agree": 4, "disagree": 0}, "on_each_pair's_order": {"agree": 5, "disagree": 0, "too_close_to_tell": 1}}, "PBE0-D3(BJ) against ωB97M-V": {"on_each_member's_sign": {"agree": 4, "disagree": 0}, "on_each_pair's_order": {"agree": 6, "disagree": 0}, "mean_difference": 0.03, "mean_absolute_difference_as_percent_of_the_mean_size": 13.0, "mean_absolute_difference_in_changes_between_members_as_percent_of_their_mean_size": 13.1}, "r²SCAN-D4 against ωB97M-V": {"on_each_member's_sign": {"agree": 4, "disagree": 0}, "on_each_pair's_order": {"agree": 5, "disagree": 0, "too_close_to_tell": 1}, "mean_difference": 0.0625, "mean_absolute_difference_as_percent_of_the_mean_size": 25.5, "mean_absolute_difference_in_changes_between_members_as_percent_of_their_mean_size": 24.6}, "B2GP-PLYP-D3(BJ) against ωB97M-V": {"on_each_member's_sign": {"agree": 4, "disagree": 0}, "on_each_pair's_order": {"agree": 5, "disagree": 0, "too_close_to_tell": 1}, "mean_difference": 0.118, "mean_absolute_difference_as_percent_of_the_mean_size": 24.7, "mean_absolute_difference_in_changes_between_members_as_percent_of_their_mean_size": 19.3}, "CCSD(T) against ωB97M-V": {"on_each_member's_sign": {"agree": 3, "disagree": 0}, "on_each_pair's_order": {"agree": 3, "disagree": 0}, "mean_difference": 0.0667, "mean_absolute_difference_as_percent_of_the_mean_size": 9.4, "mean_absolute_difference_in_changes_between_members_as_percent_of_their_mean_size": 6.0}}}, {"quantity": "the threshold at 0 K of dissociative ionisation, in eV", "methods_and_checks": ["A threshold is the least energy that an electron has to bring for the parts at rest, with no barrier or resonance calculated, and a negative one means that the step gives out energy. Single points in PySCF, in a triple-zeta basis with diffuse functions (quadruple zeta for CCSD(T)), on ωB97X-D3(BJ) structures, with a shared spin–orbit shift and, unless the value is vertical, zero-point energy. A member may never have been made. Each ion has the lowest form that any start reached. Other isomers weren't searched for, and may lie lower. The check that follows covers only the members that are marked as within it. On 16 measured thresholds of dissociative ionisation (of halomethanes, three hydrides and three carbonyls), ωB97M-V is off by a mean of 0.25 eV (2.1%), which passes the limit of 3% that was set beforehand, as do its trends."], "members": [{"member": "e⁻ + MoCl(NCMe) → Mo(NCMe)⁺ (rearranged) + Cl + 2 e⁻", "note": "Mo(NCMe)⁺ has 1 stretched or broken Mo–C bond (3.28 Å). So this value isn't comparable with an intact ion's. The quartet of MoCl(NCMe) lies too close to its sextet to be sure of its spin.", "ωB97M-V": 9.99, "PBE0-D3(BJ)": 10.15, "r²SCAN-D4": 10.32, "B2GP-PLYP-D3(BJ)": 10.08, "CCSD(T)": 10.12}, {"member": "e⁻ + MoCl2(NCMe) → MoCl(NCMe)⁺ + Cl + 2 e⁻", "note": "MoCl2(NCMe) has 1 further Mo–C contact at a bonding distance (1.98 Å). CCSD(T) is unsure, since its triples move it by 0.64 eV for this value.", "ωB97M-V": 10.87, "PBE0-D3(BJ)": 11.03, "r²SCAN-D4": 11.23, "B2GP-PLYP-D3(BJ)": 11.1, "CCSD(T)": 11.08}, {"member": "e⁻ + MoCl3(NCMe) → MoCl2(NCMe)⁺ (rearranged) + Cl + 2 e⁻", "note": "MoCl3(NCMe) has 1 further Mo–C contact at a bonding distance (1.99 Å). MoCl2(NCMe)⁺ has 1 stretched or broken Mo–C bond (3.23 Å). So this value isn't comparable with an intact ion's. The methods disagree on the spin of MoCl3(NCMe): the quartet is lower in ωB97M-V, by up to 0.03 eV. The relaxed MoCl3(NCMe) is taken as the doublet in every method. CCSD(T) is unsure, since its triples move it by 0.63 eV for this value.", "ωB97M-V": 10.47, "PBE0-D3(BJ)": 10.63, "r²SCAN-D4": 10.85, "B2GP-PLYP-D3(BJ)": 10.76, "CCSD(T)": 10.68}, {"member": "e⁻ + MoCl4(NCMe) → MoCl3(NCMe)⁺ + Cl + 2 e⁻", "ωB97M-V": 10.39, "PBE0-D3(BJ)": 10.3, "r²SCAN-D4": 10.32, "B2GP-PLYP-D3(BJ)": 10.38}], "agreement": {"margin": 0.05, "all methods": {"on_each_member's_sign": {"agree": 4, "disagree": 0}, "on_each_pair's_order": {"agree": 5, "disagree": 0, "too_close_to_tell": 1}}, "PBE0-D3(BJ) against ωB97M-V": {"on_each_member's_sign": {"agree": 4, "disagree": 0}, "on_each_pair's_order": {"agree": 6, "disagree": 0}, "mean_difference": 0.0975, "mean_absolute_difference_as_percent_of_the_mean_size": 1.4, "mean_absolute_difference_in_changes_between_members_as_percent_of_their_mean_size": 27.6}, "r²SCAN-D4 against ωB97M-V": {"on_each_member's_sign": {"agree": 4, "disagree": 0}, "on_each_pair's_order": {"agree": 5, "disagree": 0, "too_close_to_tell": 1}, "mean_difference": 0.25, "mean_absolute_difference_as_percent_of_the_mean_size": 2.7, "mean_absolute_difference_in_changes_between_members_as_percent_of_their_mean_size": 50.7}, "B2GP-PLYP-D3(BJ) against ωB97M-V": {"on_each_member's_sign": {"agree": 4, "disagree": 0}, "on_each_pair's_order": {"agree": 6, "disagree": 0}, "mean_difference": 0.15, "mean_absolute_difference_as_percent_of_the_mean_size": 1.5, "mean_absolute_difference_in_changes_between_members_as_percent_of_their_mean_size": 38.2}, "CCSD(T) against ωB97M-V": {"on_each_member's_sign": {"agree": 3, "disagree": 0}, "on_each_pair's_order": {"agree": 3, "disagree": 0}, "mean_difference": 0.183, "mean_absolute_difference_as_percent_of_the_mean_size": 1.8, "mean_absolute_difference_in_changes_between_members_as_percent_of_their_mean_size": 9.1}}}, {"quantity": "the threshold at 0 K of dissociative attachment, with the electron on what remains, in eV", "methods_and_checks": ["A threshold is the least energy that an electron has to bring for the parts at rest, with no barrier or resonance calculated, and a negative one means that the step gives out energy. Single points in PySCF, in a triple-zeta basis with diffuse functions (quadruple zeta for CCSD(T)), on ωB97X-D3(BJ) structures, with a shared spin–orbit shift and, unless the value is vertical, zero-point energy. A member may never have been made. Each ion has the lowest form that any start reached. Other isomers weren't searched for, and may lie lower. Thresholds of attachment aren't checked against measurements."], "members": [{"member": "e⁻ + MoCl(NCMe) → Mo(NCMe)⁻ (rearranged) + Cl", "note": "Mo(NCMe)⁻ has 1 stretched or broken Mo–N bond (3.40 Å), 1 stretched or broken C–C bond (4.50 Å) and 1 new Mo–C contact at a bonding distance (2.27 Å). So this value isn't comparable with an intact ion's. That form came from a start with a ligand already split, which anions with most other ligands didn't have. The quartet of MoCl(NCMe) lies too close to its sextet to be sure of its spin.", "ωB97M-V": 2.21, "PBE0-D3(BJ)": 2.42, "r²SCAN-D4": 2.46, "B2GP-PLYP-D3(BJ)": 2.27, "CCSD(T)": 2.11}, {"member": "e⁻ + MoCl2(NCMe) → MoCl(NCMe)⁻ (rearranged) + Cl", "note": "MoCl2(NCMe) has 1 further Mo–C contact at a bonding distance (1.98 Å). MoCl(NCMe)⁻ has 1 stretched or broken Mo–N bond (3.32 Å), 1 stretched or broken C–C bond (3.10 Å) and 2 new Mo–C contacts at a bonding distance (2.14, 2.16 Å). So this value isn't comparable with an intact ion's. That form came from a start with a ligand already split, which anions with most other ligands didn't have.", "ωB97M-V": 1.66, "PBE0-D3(BJ)": 1.94, "r²SCAN-D4": 2.02, "B2GP-PLYP-D3(BJ)": 1.88, "CCSD(T)": 1.68}, {"member": "e⁻ + MoCl3(NCMe) → MoCl2(NCMe)⁻ (rearranged) + Cl", "note": "MoCl3(NCMe) has 1 further Mo–C contact at a bonding distance (1.99 Å). MoCl2(NCMe)⁻ has 1 stretched or broken Mo–N bond (3.24 Å), 1 stretched or broken C–C bond (3.23 Å) and 1 new Mo–C contact at a bonding distance (2.10 Å). So this value isn't comparable with an intact ion's. That form came from a start with a ligand already split, which anions with most other ligands didn't have. The methods disagree on the spin of MoCl3(NCMe): the quartet is lower in ωB97M-V, by up to 0.03 eV. The relaxed MoCl3(NCMe) is taken as the doublet in every method.", "ωB97M-V": 0.62, "PBE0-D3(BJ)": 0.98, "r²SCAN-D4": 1.1, "B2GP-PLYP-D3(BJ)": 0.97, "CCSD(T)": 0.72}, {"member": "e⁻ + MoCl4(NCMe) → MoCl3(NCMe)⁻ (rearranged) + Cl", "note": "MoCl3(NCMe)⁻ has 1 stretched or broken Mo–N bond (3.30 Å), 1 stretched or broken C–C bond (2.86 Å) and 1 new Mo–C contact at a bonding distance (2.08 Å). So this value isn't comparable with an intact ion's. That form came from a start with a ligand already split, which anions with most other ligands didn't have.", "ωB97M-V": 0.62, "PBE0-D3(BJ)": 0.82, "r²SCAN-D4": 0.85, "B2GP-PLYP-D3(BJ)": 0.73}], "agreement": {"margin": 0.05, "all methods": {"on_each_member's_sign": {"agree": 4, "disagree": 0}, "on_each_pair's_order": {"agree": 5, "disagree": 0, "too_close_to_tell": 1}}, "PBE0-D3(BJ) against ωB97M-V": {"on_each_member's_sign": {"agree": 4, "disagree": 0}, "on_each_pair's_order": {"agree": 5, "disagree": 0, "too_close_to_tell": 1}, "mean_difference": 0.262, "mean_absolute_difference_as_percent_of_the_mean_size": 20.5, "mean_absolute_difference_in_changes_between_members_as_percent_of_their_mean_size": 9.5}, "r²SCAN-D4 against ωB97M-V": {"on_each_member's_sign": {"agree": 4, "disagree": 0}, "on_each_pair's_order": {"agree": 5, "disagree": 0, "too_close_to_tell": 1}, "mean_difference": 0.33, "mean_absolute_difference_as_percent_of_the_mean_size": 25.8, "mean_absolute_difference_in_changes_between_members_as_percent_of_their_mean_size": 14.8}, "B2GP-PLYP-D3(BJ) against ωB97M-V": {"on_each_member's_sign": {"agree": 4, "disagree": 0}, "on_each_pair's_order": {"agree": 5, "disagree": 0, "too_close_to_tell": 1}, "mean_difference": 0.185, "mean_absolute_difference_as_percent_of_the_mean_size": 14.5, "mean_absolute_difference_in_changes_between_members_as_percent_of_their_mean_size": 16.9}, "CCSD(T) against ωB97M-V": {"on_each_member's_sign": {"agree": 3, "disagree": 0}, "on_each_pair's_order": {"agree": 3, "disagree": 0}, "mean_difference": 0.00667, "mean_absolute_difference_as_percent_of_the_mean_size": 4.9, "mean_absolute_difference_in_changes_between_members_as_percent_of_their_mean_size": 12.6}}}]}